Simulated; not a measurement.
{"series": "Ions by the loss of L from WL (L neutral), in the gas", "what_changes": "the ligand L", "about": "These values are gathered from the members' own records, and the series may have further members that aren't given here. A pair of members is compared in the methods that have both. The methods disagree on it if two put it in opposite orders, each by more than any stated margin, and it's otherwise too close to tell if one is within that margin. Signs are counted likewise. A percentage is null where the mean size is within the margin. Agreement between methods doesn't show that they're right.", "quantities": [{"quantity": "the threshold at 0 K of dissociative ionisation, in eV", "methods_and_checks": ["A threshold is the least energy that an electron has to bring for the parts at rest, with no barrier or resonance calculated, and a negative one means that the step gives out energy. Single points in PySCF, in a triple-zeta basis with diffuse functions (quadruple zeta for CCSD(T)), on ωB97X-D3(BJ) structures, with a shared spin–orbit shift and, unless the value is vertical, zero-point energy. A member may never have been made. Each ion has the lowest form that any start reached. Other isomers weren't searched for, and may lie lower. The check that follows covers only the members that are marked as within it. On 16 measured thresholds of dissociative ionisation (of halomethanes, three hydrides and three carbonyls), ωB97M-V is off by a mean of 0.25 eV (2.1%), which passes the limit of 3% that was set beforehand, as do its trends."], "members": [{"member": "e⁻ + W(C6H6) → W⁺ + C6H6 + 2 e⁻ (L = C6H6, benzene)", "note": "CCSD(T) is unsure, since its triples move it by 0.79 eV for this value. The singlet of W(C6H6) lies too close to its triplet to be sure of its spin.", "ωB97M-V": 9.52, "PBE0-D3(BJ)": 9.75, "r²SCAN-D4": 9.7, "B2GP-PLYP-D3(BJ)": 10.01, "CCSD(T)": 9.78}, {"member": "e⁻ + W(NO) → W⁺ + NO + 2 e⁻ (L = NO, nitrosyl)", "note": "CCSD(T) is unsure, since its triples move it by 0.64 eV for this value. The doublet of W(NO) lies too close to its quartet to be sure of its spin. Its own record has more doubts.", "ωB97M-V": 10.25, "PBE0-D3(BJ)": 10.89, "r²SCAN-D4": 11.28, "B2GP-PLYP-D3(BJ)": 10.43, "CCSD(T)": 10.55}, {"member": "e⁻ + W(N2) → W⁺ + N2 + 2 e⁻ (L = N2, dinitrogen)", "note": "The methods disagree on the spin of W(N2): the septet is lower in PBE0-D3(BJ) and r²SCAN-D4, by up to 0.16 eV. The relaxed W(N2) is taken as the quintet in every method.", "ωB97M-V": 8.31, "PBE0-D3(BJ)": 8.34, "r²SCAN-D4": 8.46, "B2GP-PLYP-D3(BJ)": 8.26, "CCSD(T)": 8.18}, {"member": "e⁻ + W(PF3) → W⁺ + PF3 + 2 e⁻ (L = PF3, trifluorophosphine)", "note": "The methods disagree on the spin of W(PF3): the septet is lower in ωB97M-V, by up to 0.08 eV. The relaxed W(PF3) is taken as the quintet in every method. The triplet of W(PF3) lies too close to its quintet to be sure of its spin.", "ωB97M-V": 8.36, "PBE0-D3(BJ)": 8.83, "r²SCAN-D4": 9.0, "B2GP-PLYP-D3(BJ)": 8.68, "CCSD(T)": 8.5}, {"member": "e⁻ + W(PH3) → W⁺ + PH3 + 2 e⁻ (L = PH3, phosphine)", "note": "The methods disagree on the spin of W(PH3): the septet is lower in PBE0-D3(BJ) and r²SCAN-D4, by up to 0.36 eV. The relaxed W(PH3) is taken as the quintet in every method.", "ωB97M-V": 8.55, "PBE0-D3(BJ)": 8.49, "r²SCAN-D4": 8.48, "B2GP-PLYP-D3(BJ)": 8.59, "CCSD(T)": 8.5}, {"member": "e⁻ + W(NH3) → W⁺ + NH3 + 2 e⁻ (L = NH3, ammine)", "ωB97M-V": 8.75, "PBE0-D3(BJ)": 8.58, "r²SCAN-D4": 8.54, "B2GP-PLYP-D3(BJ)": 8.72, "CCSD(T)": 8.69}], "agreement": {"margin": 0.05, "all methods": {"on_each_member's_sign": {"agree": 6, "disagree": 0}, "on_each_pair's_order": {"agree": 11, "disagree": 2, "too_close_to_tell": 2}}, "PBE0-D3(BJ) against ωB97M-V": {"on_each_member's_sign": {"agree": 6, "disagree": 0}, "on_each_pair's_order": {"agree": 12, "disagree": 2, "too_close_to_tell": 1}, "mean_difference": 0.19, "mean_absolute_difference_as_percent_of_the_mean_size": 3.0, "mean_absolute_difference_in_changes_between_members_as_percent_of_their_mean_size": 43.6}, "r²SCAN-D4 against ωB97M-V": {"on_each_member's_sign": {"agree": 6, "disagree": 0}, "on_each_pair's_order": {"agree": 11, "disagree": 2, "too_close_to_tell": 2}, "mean_difference": 0.287, "mean_absolute_difference_as_percent_of_the_mean_size": 4.2, "mean_absolute_difference_in_changes_between_members_as_percent_of_their_mean_size": 62.5}, "B2GP-PLYP-D3(BJ) against ωB97M-V": {"on_each_member's_sign": {"agree": 6, "disagree": 0}, "on_each_pair's_order": {"agree": 12, "disagree": 1, "too_close_to_tell": 2}, "mean_difference": 0.158, "mean_absolute_difference_as_percent_of_the_mean_size": 2.1, "mean_absolute_difference_in_changes_between_members_as_percent_of_their_mean_size": 29.1}, "CCSD(T) against ωB97M-V": {"on_each_member's_sign": {"agree": 6, "disagree": 0}, "on_each_pair's_order": {"agree": 13, "disagree": 0, "too_close_to_tell": 2}, "mean_difference": 0.0767, "mean_absolute_difference_as_percent_of_the_mean_size": 1.7, "mean_absolute_difference_in_changes_between_members_as_percent_of_their_mean_size": 24.7}}}, {"quantity": "the threshold at 0 K of dissociative attachment, with the electron on what remains, in eV", "methods_and_checks": ["A threshold is the least energy that an electron has to bring for the parts at rest, with no barrier or resonance calculated, and a negative one means that the step gives out energy. Single points in PySCF, in a triple-zeta basis with diffuse functions (quadruple zeta for CCSD(T)), on ωB97X-D3(BJ) structures, with a shared spin–orbit shift and, unless the value is vertical, zero-point energy. A member may never have been made. Each ion has the lowest form that any start reached. Other isomers weren't searched for, and may lie lower. Thresholds of attachment aren't checked against measurements."], "members": [{"member": "e⁻ + W(C6H6) → W⁻ + C6H6 (L = C6H6, benzene)", "note": "The singlet of W(C6H6) lies too close to its triplet to be sure of its spin.", "ωB97M-V": 0.89, "PBE0-D3(BJ)": 1.18, "r²SCAN-D4": 1.08, "B2GP-PLYP-D3(BJ)": 1.48, "CCSD(T)": 1.05}, {"member": "e⁻ + W(NO) → W⁻ + NO (L = NO, nitrosyl)", "note": "The doublet of W(NO) lies too close to its quartet to be sure of its spin. In ωB97M-V, W(NO) is a mixture of spins (⟨S²⟩ is 4.22, against 3.75 for a pure quartet), and no energy is corrected for that.", "ωB97M-V": 1.61, "PBE0-D3(BJ)": 2.31, "r²SCAN-D4": 2.66, "B2GP-PLYP-D3(BJ)": 1.89, "CCSD(T)": 1.81}, {"member": "e⁻ + W(N2) → W⁻ + N2 (L = N2, dinitrogen)", "note": "The methods disagree on the spin of W(N2): the septet is lower in PBE0-D3(BJ) and r²SCAN-D4, by up to 0.16 eV. The relaxed W(N2) is taken as the quintet in every method. The spin–orbit shift, which is only rough for a transition metal's ions, is 0.48 eV for this value.", "ωB97M-V": -0.32, "PBE0-D3(BJ)": -0.23, "r²SCAN-D4": -0.15, "B2GP-PLYP-D3(BJ)": -0.28, "CCSD(T)": -0.55}, {"member": "e⁻ + W(PF3) → W⁻ + PF3 (L = PF3, trifluorophosphine)", "note": "The methods disagree on the spin of W(PF3): the septet is lower in ωB97M-V, by up to 0.08 eV. The relaxed W(PF3) is taken as the quintet in every method. The spin–orbit shift, which is only rough for a transition metal's ions, is 0.39 eV for this value. Its own record has more doubts.", "ωB97M-V": -0.27, "PBE0-D3(BJ)": 0.25, "r²SCAN-D4": 0.39, "B2GP-PLYP-D3(BJ)": 0.15, "CCSD(T)": -0.23}, {"member": "e⁻ + W(PH3) → W⁻ + PH3 (L = PH3, phosphine)", "note": "The methods disagree on the spin of W(PH3): the septet is lower in PBE0-D3(BJ) and r²SCAN-D4, by up to 0.36 eV. The relaxed W(PH3) is taken as the quintet in every method. The spin–orbit shift, which is only rough for a transition metal's ions, is 0.37 eV for this value.", "ωB97M-V": -0.09, "PBE0-D3(BJ)": -0.08, "r²SCAN-D4": -0.13, "B2GP-PLYP-D3(BJ)": 0.05, "CCSD(T)": -0.23}, {"member": "e⁻ + W(NH3) → W⁻ + NH3 (L = NH3, ammine)", "ωB97M-V": 0.12, "PBE0-D3(BJ)": 0.0, "r²SCAN-D4": -0.08, "B2GP-PLYP-D3(BJ)": 0.19, "CCSD(T)": -0.04}], "agreement": {"margin": 0.05, "all methods": {"on_each_member's_sign": {"agree": 3, "disagree": 2, "too_close_to_tell": 1}, "on_each_pair's_order": {"agree": 10, "disagree": 2, "too_close_to_tell": 3}}, "PBE0-D3(BJ) against ωB97M-V": {"on_each_member's_sign": {"agree": 4, "disagree": 1, "too_close_to_tell": 1}, "on_each_pair's_order": {"agree": 12, "disagree": 2, "too_close_to_tell": 1}, "mean_difference": 0.248, "mean_absolute_difference_as_percent_of_the_mean_size": 52.4, "mean_absolute_difference_in_changes_between_members_as_percent_of_their_mean_size": 43.7}, "r²SCAN-D4 against ωB97M-V": {"on_each_member's_sign": {"agree": 4, "disagree": 2}, "on_each_pair's_order": {"agree": 10, "disagree": 2, "too_close_to_tell": 3}, "mean_difference": 0.305, "mean_absolute_difference_as_percent_of_the_mean_size": 70.0, "mean_absolute_difference_in_changes_between_members_as_percent_of_their_mean_size": 62.7}, "B2GP-PLYP-D3(BJ) against ωB97M-V": {"on_each_member's_sign": {"agree": 4, "disagree": 1, "too_close_to_tell": 1}, "on_each_pair's_order": {"agree": 12, "disagree": 1, "too_close_to_tell": 2}, "mean_difference": 0.257, "mean_absolute_difference_as_percent_of_the_mean_size": 46.7, "mean_absolute_difference_in_changes_between_members_as_percent_of_their_mean_size": 29.5}, "CCSD(T) against ωB97M-V": {"on_each_member's_sign": {"agree": 5, "disagree": 0, "too_close_to_tell": 1}, "on_each_pair's_order": {"agree": 13, "disagree": 0, "too_close_to_tell": 2}, "mean_difference": -0.0217, "mean_absolute_difference_as_percent_of_the_mean_size": 28.2, "mean_absolute_difference_in_changes_between_members_as_percent_of_their_mean_size": 24.7}}}, {"quantity": "the threshold at 0 K of dissociative attachment, with the electron on what is lost, in eV", "methods_and_checks": ["A threshold is the least energy that an electron has to bring for the parts at rest, with no barrier or resonance calculated, and a negative one means that the step gives out energy. Single points in PySCF, in a triple-zeta basis with diffuse functions (quadruple zeta for CCSD(T)), on ωB97X-D3(BJ) structures, with a shared spin–orbit shift and, unless the value is vertical, zero-point energy. A member may never have been made. Each ion has the lowest form that any start reached. Other isomers weren't searched for, and may lie lower. Thresholds of attachment aren't checked against measurements."], "members": [{"member": "e⁻ + W(NO) → W + NO⁻ (L = NO, nitrosyl)", "note": "The doublet of W(NO) lies too close to its quartet to be sure of its spin. In ωB97M-V, W(NO) is a mixture of spins (⟨S²⟩ is 4.22, against 3.75 for a pure quartet), and no energy is corrected for that. Its own record has more doubts.", "ωB97M-V": 2.57, "PBE0-D3(BJ)": 2.87, "r²SCAN-D4": 3.06, "B2GP-PLYP-D3(BJ)": 2.84, "CCSD(T)": 2.9}, {"member": "e⁻ + W(PF3) → W + PF3⁻ (L = PF3, trifluorophosphine)", "note": "The methods disagree on the spin of W(PF3): the septet is lower in ωB97M-V, by up to 0.08 eV. The relaxed W(PF3) is taken as the quintet in every method. The spin–orbit shift, which is only rough for a transition metal's ions, is 0.41 eV for this value. Its own record has more doubts.", "ωB97M-V": 1.15, "PBE0-D3(BJ)": 1.22, "r²SCAN-D4": 1.25, "B2GP-PLYP-D3(BJ)": 1.5, "CCSD(T)": 1.31}], "agreement": {"margin": 0.05, "all methods": {"on_each_member's_sign": {"agree": 2, "disagree": 0}, "on_each_pair's_order": {"agree": 1, "disagree": 0}}, "PBE0-D3(BJ) against ωB97M-V": {"on_each_member's_sign": {"agree": 2, "disagree": 0}, "on_each_pair's_order": {"agree": 1, "disagree": 0}, "mean_difference": 0.185, "mean_absolute_difference_as_percent_of_the_mean_size": 9.9, "mean_absolute_difference_in_changes_between_members_as_percent_of_their_mean_size": 16.2}, "r²SCAN-D4 against ωB97M-V": {"on_each_member's_sign": {"agree": 2, "disagree": 0}, "on_each_pair's_order": {"agree": 1, "disagree": 0}, "mean_difference": 0.295, "mean_absolute_difference_as_percent_of_the_mean_size": 15.9, "mean_absolute_difference_in_changes_between_members_as_percent_of_their_mean_size": 27.5}, "B2GP-PLYP-D3(BJ) against ωB97M-V": {"on_each_member's_sign": {"agree": 2, "disagree": 0}, "on_each_pair's_order": {"agree": 1, "disagree": 0}, "mean_difference": 0.31, "mean_absolute_difference_as_percent_of_the_mean_size": 16.7, "mean_absolute_difference_in_changes_between_members_as_percent_of_their_mean_size": 5.6}, "CCSD(T) against ωB97M-V": {"on_each_member's_sign": {"agree": 2, "disagree": 0}, "on_each_pair's_order": {"agree": 1, "disagree": 0}, "mean_difference": 0.245, "mean_absolute_difference_as_percent_of_the_mean_size": 13.2, "mean_absolute_difference_in_changes_between_members_as_percent_of_their_mean_size": 12.0}}}]}